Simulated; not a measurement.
{"formula": "RbThBS4", "space_group": "P2_1/m", "property": "electric field gradients and quadrupole couplings", "method": {"name": "r²SCAN", "program": "dft", "known_error": "In our tests on 74 crystals, 83 quadrupole couplings of various elements lay typically 10% from the measured ones, and within 25% four times in five, though small ones can be far off."}, "notes": ["The gradients are for atoms at rest. Vzz is the tensor's principal value of largest size. A coupling is the size of eQVzz/h, for the isotope's tabulated quadrupole moment Q (Stone, IAEA, INDC(NDS)-0833, 2021). A site's number counts its element's sites in the structure's order.", "Spin–orbit coupling is left out, which can move the gradients at and beside Th. In our tests it moved some heavy elements' by next to nothing, and Bi's in Bi₂Se₃ by over half.", "We haven't compared a gradient at Th with measurement, so the known error doesn't cover it.", "The remaining notes are on the crystal's structure and ground state.", "The gap in r²SCAN is typically 20 to 30% too narrow, by our tests."], "caution": "Some of these results are doubtful; see the notes after them.", "values": {"sites": {"Rb": {"Vzz_1e21_V_per_m2": 3.45, "asymmetry": 0.56, "isotope": "87Rb", "quadrupole_coupling_size_MHz": 11.1, "highest_NQR_line_MHz": 5.85}, "Th": {"Vzz_1e21_V_per_m2": -26.2, "asymmetry": 0.88, "isotope": "229Th", "quadrupole_coupling_size_MHz": 1968, "highest_NQR_line_MHz": 531}, "B": {"Vzz_1e21_V_per_m2": 0.31, "asymmetry": 0.37, "Vzz_axis": "at 87° to its shortest bond (to S)", "isotope": "11B", "quadrupole_coupling_size_MHz": 0.302, "highest_NQR_line_MHz": 0.155}, "S1": {"Vzz_1e21_V_per_m2": 7.77, "asymmetry": 0.31, "isotope": "33S", "quadrupole_coupling_size_MHz": 13.0, "highest_NQR_line_MHz": 6.62}, "S2": {"Vzz_1e21_V_per_m2": 11.2, "asymmetry": 0.15, "isotope": "33S", "quadrupole_coupling_size_MHz": 18.8, "highest_NQR_line_MHz": 9.43}, "S3": {"Vzz_1e21_V_per_m2": 8.12, "asymmetry": 0.06, "isotope": "33S", "quadrupole_coupling_size_MHz": 13.6, "highest_NQR_line_MHz": 6.82}}}, "structure": {"cell": {"a": 6.159, "b": 6.425, "c": 9.112, "beta": 109.33}, "sites": [["Rb", "2e", 0.2228, 0.25, 0.4353], ["Th", "2e", 0.2609, 0.25, 0.9484], ["B", "2e", 0.6969, 0.25, 0.825], ["S", "2e", 0.8784, 0.25, 0.0491], ["S", "2e", 0.8769, 0.25, 0.688], ["S", "4f", 0.5018, 0.5074, 0.2119]], "relaxed_in": "r²SCAN", "starting_structure": "a calculated one from the Alexandria database"}, "ground_state": {"method": "r²SCAN", "program": "dft", "energy_above_hull_meV_per_atom": 15, "magnetic_order": "none"}, "notes_on_the_results": {"notes": ["By Löwdin's projections, B's p orbital along the axis of Vzz holds 0.75 electrons, and the two across it 0.78 each on average. These counts move charge from anions to cations, so they compare only between sites with like neighbours, and to about 0.03 electron. In our tests an imbalance of under 0.2 electron followed the gradient poorly.", "Where the asymmetry is near 1, Vzz's sign and axis say little."]}, "run_times": {"this_property": ["r²SCAN single point with electric field gradients (14 atoms, 120 k-points): 11 s on 16 vCPUs (Intel Xeon).", "r²SCAN single point (14 atoms, 120 k-points): 9 s on 16 vCPUs (Intel Xeon).", "Together these used 5.3 vCPU-minutes."]}}